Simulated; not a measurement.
{"formula": "SrPaNb2O8", "space_group": "I-4", "property": "effective masses", "method": {"name": "r²SCAN without spin–orbit coupling or phonons, as the bare bands' conductivity masses, averaged over each edge's carriers at 300 K", "program": "The DFT code and BoltzTraP2 26.3.1"}, "notes": ["A carrier's mass is the harmonic mean over directions.", "The distance to the next band is the least at one k-point, among the states within 0.1 eV of the edge.", "The masses are averaged over magnetic domains.", "The moments are held in their order, which a real crystal may have lost at 300 K. Another order, even of nearly the same energy, can halve or double a heavy mass.", "Values are capped at 50 mₑ. A heavier mass is only rough, and the interpolation's noise can make it far too light.", "In reality an actinide's 5f bands are much changed by spin–orbit coupling and by correlation, which are left out, so the figures for any edge that is made of them are only a rough guide.", "The remaining notes are on the crystal's structure and ground state.", "Few compounds of Pa have been made, so a missing competing phase is likelier than usual.", "A partly filled 5f shell has several states in r²SCAN, and a calculation can end in one that is up to 0.1 eV per atom above the lowest, with another gap and another ranking of the magnetic orders.", "r²SCAN puts the filled 5f levels of protactinium too high and the empty ones too low, so the real gap may be much wider than r²SCAN's, as it was by 1.5 to 2 eV in our tests of three dioxides.", "With spin–orbit coupling a gap in r²SCAN is usually too narrow, so it needn't be nearer the real one than the gap without.", "r²SCAN can choose the wrong magnetic order, or give one to a crystal that really has none."], "caution": "Some of these results are doubtful; see the notes after them.", "structure": {"cell": {"a": 5.343, "c": 11.432}, "sites": [["Sr", "2a", 0, 0, 0], ["Pa", "2c", 0, 0.5, 0.25], ["Nb", "2b", 0, 0, 0.5], ["Nb", "2d", 0, 0.5, 0.75], ["O", "8g", 0.156, 0.2446, 0.4084], ["O", "8g", 0.1786, 0.7449, 0.8316]], "relaxed_in": "r²SCAN", "starting_structure": "a calculated one from the Alexandria database"}, "values": {"electron_mass_mₑ": 12, "electron_masses_by_direction_mₑ": {"in the ab plane": 11, "along c": 15}, "electron_density_of_states_mass_mₑ": 13, "effective_density_of_conduction_states_at_300_K_per_cm3": 1.2e+21, "distance_to_the_next_conduction_band_of_its_spin_eV": 0.01, "hole_mass_mₑ": "over 50", "hole_masses_by_direction_mₑ": {"in the ab plane": 43, "along c": "over 50"}, "hole_density_of_states_mass_mₑ": 21, "effective_density_of_valence_states_at_300_K_per_cm3": 2.4e+21, "distance_to_the_next_valence_band_of_its_spin_eV": "over 3"}, "ground_state": {"method": "r²SCAN", "program": "dft", "energy_above_hull_meV_per_atom": 56, "magnetic_order": "antiferromagnetic"}, "notes_on_the_results": {"notes": ["Holes: 42.7 mₑ in the ab plane and 400 along c, with a harmonic mean of 61. Their density-of-states mass, with all bands and valleys, is 20.7 mₑ. At the edge's own wavevector, the next band of its spin lies 3.67 eV lower. Among the states within 0.1 eV of the edge, that vertical distance falls to about 3.52 eV.", "The gap of these bands, 0.64 eV, is well under HSE06's, 2.29, so their edges may be other states than the real ones, or have other shapes.", "The magnetic cell is twice as large as the crystal's primitive cell. That folds the bands, so the next band can be the same one, brought from another wavevector.", "The remaining notes are on the crystal's structure and ground state.", "The ground state's moments on protactinium are the spins alone, without the orbital moments that spin–orbit coupling brings. The real moments on protactinium, and their order, may be quite different, or they may vanish."], "on_the_method": {"known_error": "We have no test on magnets or on bands as narrow as its electrons' and holes', whose masses depend strongly on the functional, and whose real carriers often hop as small polarons."}}, "run_times": {"this_property": ["r²SCAN single point with band energies, 6 runs (24 atoms, 128 k-points, spin-polarised): from 62 s (bands at 1 k-point) to 2.8 min (bands at 296 k-points) on 16 vCPUs, summing to 10 min.", "BoltzTraP2, band interpolation and Boltzmann transport (24 atoms, 12 bands, 361 irreducible k-points): 7 s on 4 vCPUs (Intel Xeon).", "Together these used 2.8 vCPU-hours."]}}